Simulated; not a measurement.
{"formula": "HfCoBi", "space_group": "F-43m", "property": "infrared spectrum", "method": {"name": "r²SCAN, from the harmonic vibrations at Γ and the Born charges", "program": "dft", "known_error": "In our tests of r²SCAN on 200 measured infrared and Raman lines of 41 crystals, half of the frequencies were within 1.6% and nine in ten within 7%, soft ones worst, but no intensity was compared with a measurement."}, "notes": ["By symmetry, the optical modes are 2T2, seen in both Raman and infrared spectra.", "Only a few kinds of bond are examined in naming a mode's motion, so it may also stretch others.", "The lines are at their harmonic, transverse frequencies. Stability away from Γ wasn't calculated. Intensities are areas, averaged over directions and for a mole of the formula as it's written. A relative one has the largest as 100. Only the main shares of the kinetic energy are given.", "The values leave out spin–orbit coupling."], "caution": "The crystal's structure or ground state is in some doubt; see the notes after the results.", "structure": {"cell": {"a": 6.151}, "sites": [["Hf", "4a", 0, 0, 0], ["Co", "4c", 0.25, 0.25, 0.25], ["Bi", "4b", 0.5, 0.5, 0.5]], "relaxed_in": "r²SCAN", "starting_structure": "a calculated one, made by putting other elements into a structure from the Materials Project or the Crystallography Open Database and relaxing it with the learned potential PET-OMat"}, "values": {"infrared_active_lines": 2, "strongest_line_cm-1": 219, "its_intensity_km_per_mol": 1356, "total_intensity_km_per_mol": 1370, "highest_polar_longitudinal_frequency_cm-1": 264, "lines": [{"frequency_cm-1": 150, "symmetry": "T2", "relative_intensity": 1, "raman_active": true, "kinetic_energy": "Hf 54%, Bi 46%"}, {"frequency_cm-1": 219, "symmetry": "T2", "relative_intensity": 100, "raman_active": true, "kinetic_energy": "Co 87%", "motion": "stretches Co–Bi"}]}, "ground_state": {"method": "r²SCAN", "program": "dft", "energy_above_hull_meV_per_atom": 0, "magnetic_order": "none"}, "notes_on_the_results": {"notes": ["The Born charges, as means over directions and each element's atoms, are 2.94 for Hf, −4.87 for Co and 1.93 for Bi. A flat surface's strongest phonon polariton, at which the permittivity is −1, lies at 262 cm⁻¹.", "The remaining notes are on the crystal's structure and ground state.", "Spin–orbit coupling narrows the gap in r²SCAN little, if at all. In our tests on such compounds of Pb, Bi or Po, that gap was typically 20 to 30% narrower than HSE06's, which may itself be too wide."]}, "run_times": {"this_property": ["r²SCAN DFPT Γ-point phonons, permittivity and Born charges with their ground state (3 atoms, 6×6×6 k-mesh, further k-points of its own for the field's response): 16 s on 4 vCPUs (AMD EPYC)."]}}